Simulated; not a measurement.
{"formula": "Y4AlGe4", "space_group": "C2/m", "property": "relaxed structure and formation energy", "method": {"name": "r²SCAN", "program": "dft", "known_error": "On alloys and other crystals with few anions or none in our tests, it missed measured formation enthalpies by 0.05 eV per atom and volumes by 1.5% on average. Its competing phases and elements may have used one too. Put on one zero, their energies agreed within 0.13 meV per atom in nine of ten, but about one magnetic run in fifty ended in another state."}, "notes": ["A learned potential took the relaxation's first steps, and DFT finished it. No distortion of lower symmetry was looked for, except any that an order of spins or orbitals brings, so the crystal may be unstable against one.", "The hull is built from a list of measured and predicted phases of these elements, in the same method. Most of those were relaxed by a learned potential and then loosely by DFT, which in a few left the potential's cell as it was.", "In our tests the cohesive energies of 22 transition metals missed by 0.4 eV per atom on average, and a compound carries its elements' errors in proportion.", "The states at the Fermi level are averaged over about 0.1 eV.", "A label such as Y1 counts that element's sites, in the structure's order.", "The formation energy is relative to hcp Y (ferromagnetic in r²SCAN, unlike the real metal; the moments lower that metal by about 40 meV per Y atom), fcc Al and diamond Ge.", "Our list of phases has no other structure of this formula, so none was compared."], "structure": {"cell": {"a": 10.648, "b": 4.174, "c": 9.499, "beta": 110.71}, "sites": [["Y", "4i", 0.1024, 0, 0.3826], ["Y", "4i", 0.2513, 0, 0.8427], ["Al", "2a", 0, 0, 0], ["Ge", "4i", 0.3787, 0, 0.3903], ["Ge", "4i", 0.4578, 0, 0.1563]], "relaxed_in": "r²SCAN", "before_relaxation": {"source": "a guess, made by putting other elements into another crystal's structure, and relaxing or resizing it with learned potentials", "space_group": "C2/m", "cell": {"a": 10.626, "b": 4.181, "c": 9.469, "beta": 110.4}, "sites": [["Y", "4i", 0.1042, 0, 0.3818], ["Y", "4i", 0.248, 0, 0.8439], ["Al", "2a", 0, 0, 0], ["Ge", "4i", 0.3814, 0, 0.3905], ["Ge", "4i", 0.4599, 0, 0.1565]]}}, "values": {"formation_energy_eV_per_atom": -0.885, "energy_above_hull_meV_per_atom": 8, "cohesive_energy_eV_per_atom": 4.84, "band_gap_eV": 0.0, "states_at_fermi_level_per_eV_per_atom": 0.4, "unenhanced_sommerfeld_coefficient_mJ_per_K2_per_mol_of_atoms": 0.95, "density_g_per_cm3": 5.66, "volume_Å3_per_atom": 21.94, "magnetic_order": "none", "dimensions_of_bonding": 3, "is_polar": false, "nearest_neighbours_Å": {"Ge–Ge": 2.64, "Al–Ge": 2.69, "Y–Ge": 2.92}, "neighbours": {"Y1": "7 Ge at 2.92 to 3.19 Å, 1 Al at 3.41 Å and 6 Y at 3.61 to 3.78 Å", "Y2": "6 Ge at 3.00 to 3.10 Å, 3 Al (2 at 3.29 and 1 at 3.50 Å) and 5 Y (1 at 3.61, 2 at 3.65 and 2 at 3.70 Å)", "Al": "4 Ge at 2.69 Å and 8 Y (4 at 3.29, 2 at 3.41 and 2 at 3.50 Å)", "Ge1": "2 Ge at 2.64 and 2.68 Å and 7 Y at 2.92 to 3.19 Å", "Ge2": "1 Ge at 2.64 Å, 2 Al at 2.69 Å and 6 Y at 3.00 to 3.10 Å"}, "lowest_mixture_of_other_formulas": [{"formula": "YGe", "space_group": "Cmcm", "share_of_atoms": 0.667, "formation_energy_eV_per_atom": -0.977, "structure_is_from": "the Materials Project"}, {"formula": "YAlGe", "space_group": "Cmcm", "share_of_atoms": 0.333, "formation_energy_eV_per_atom": -0.724, "structure_is_from": "the Materials Project"}], "energy_above_that_mixture_meV_per_atom": 8}, "notes_on_the_results": {"notes": ["The relaxed crystal is itself among the listed phases, one built by analogy with a form of Y₄Co₄Ga.", "No lower state came from starting with parallel or opposed spins."]}, "run_times": {"relaxation_and_ground_state": ["The learned potential PET-MAD, first guess at the structure, which DFT may not use (9 atoms): 9 s on 4 vCPUs (Intel Xeon).", "r²SCAN single point, 3 runs (9 atoms): from 14 s (200 k-points, light settings) to 15 s (180 k-points, light settings) on 4 vCPUs (AMD EPYC), summing to 44 s.", "r²SCAN single point, 9 runs: from 7 s (18 atoms, 100 k-points, spin-polarised, light settings) to 15 s (18 atoms, 90 k-points, spin-polarised, light settings) on 16 vCPUs (AMD EPYC), summing to 92 s.", "r²SCAN relaxation, 2 runs (9 atoms): 15 s (240 k-points, 5 steps) and 18 s (480 k-points, 4 steps) on 16 vCPUs (AMD EPYC).", "r²SCAN single point with band energies (9 atoms, 240 k-points, bands at 314 k-points): 15 s on 16 vCPUs (AMD EPYC).", "Together these used 41 vCPU-minutes."]}}